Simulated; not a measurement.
{"series": "Impurities in place of the oxide's cation at interface 1, in a stack of monoclinic HfO₂(010) between W(110) electrodes with 5.6 more O per nm², by the element", "what_changes": "the element", "about": "These values are gathered from the members' own records, and the series may have further members that aren't given here. A pair of members is compared in the methods that have both. The methods disagree on it if two put it in opposite orders, each by more than any stated margin, and it's otherwise too close to tell if one is within that margin. Signs are counted likewise. A percentage is null where the mean size is within the margin. Agreement between methods doesn't show that they're right.", "quantities": [{"quantity": "the formation energy at the electrode's Fermi level, with atoms from their elements, in eV", "methods_and_checks": ["Plane-wave PAW DFT, with waves that fade out about a cutoff of 510 eV and end at 561, a shifted 2×2×1 k-mesh and 0.2 eV of Gaussian smearing, extrapolated to none. The meta-GGA r²SCAN relaxed all the atoms, and so did the screened hybrid HSE06 for a defect that was put over 3.5 Å into the oxide. The other values, with the meta-GGA LAK's and the GGA PBEsol's, are single points on r²SCAN's structures. Each functional's last run had a search for lower electronic states, and a free spin unless a note says otherwise. A hybrid gives the oxide the widest gap of these, and is the least suited to the metal. Against 10 measured barriers for electrons, in stacks with stoichiometric interfaces, HSE06 was 1.34 eV off on average (42% of their size), mostly too low. That failed our check, as it did no better between like cases than predicting no change. Against 8 measured barriers for electrons, in stacks with oxidised interfaces, HSE06 was 0.80 eV off on average (25% of their size), mostly too low. That failed our check, as it did no better between like cases than predicting no change. A defect's shift of the barrier had the measured sign in 9 of 9 cases in HSE06, as a median over sites, though 7 of those medians were under 0.1 eV. No formation energy or size of a shift was checked. The cell is neutral, so any charge on the defect comes from the electrodes, whose Fermi level sets it. Every value is for this cell's 9.4 × 10¹³ defects per cm², with no correction to a lone defect. Inside the oxide that density favours smaller charges, lowers a positive defect's levels and raises a negative one's. No value has vibrations or temperature. The site lies 2.8 Å from the electrode's outer plane at interface 1, where Hf85 had six O."], "members": [{"member": "Al", "note": "The barrier's shift is this form's, and not the defect's in general. In r²SCAN another form is 0.01 eV higher, and at this cell's density shifts it by −0.07 eV instead of +0.10.", "HSE06": 1.92, "LAK": 1.69, "r²SCAN": 1.83, "PBEsol": 1.81}, {"member": "La", "note": "The barrier's shift is this form's, and not the defect's in general. In r²SCAN another form, in which no atom has left its site, is 0.08 eV higher, and at this cell's density shifts it by +0.37 eV instead of +0.26.", "HSE06": 0.79, "LAK": 0.96, "r²SCAN": 0.71, "PBEsol": 0.41}, {"member": "Si", "note": "In r²SCAN O247 has left its site, 2.0 Å from the electrode's outer plane at interface 1, for a place 1.8 Å away and 1.9 Å from the electrode's outer plane at interface 1. So the values are of the defect together with that rearrangement. In r²SCAN the bonding also changed over 5 Å from the defect (W1–O238), which is particular to this model, and the bands' shifts include that dipole. The barrier's shift is this form's, and not the defect's in general. In r²SCAN another form, in which no atom has left its site, is 0.44 eV higher, and at this cell's density shifts it by −0.11 eV instead of +0.28.", "HSE06": 2.97, "LAK": 3.14, "r²SCAN": 3.22, "PBEsol": 2.87}], "agreement": {"margin": 0.05, "all methods": {"on_each_member's_sign": {"agree": 3, "disagree": 0}, "on_each_pair's_order": {"agree": 3, "disagree": 0}}, "LAK against HSE06": {"on_each_member's_sign": {"agree": 3, "disagree": 0}, "on_each_pair's_order": {"agree": 3, "disagree": 0}, "mean_difference": 0.0367, "mean_absolute_difference_as_percent_of_the_mean_size": 10.0, "mean_absolute_difference_in_changes_between_members_as_percent_of_their_mean_size": 18.3}, "r²SCAN against HSE06": {"on_each_member's_sign": {"agree": 3, "disagree": 0}, "on_each_pair's_order": {"agree": 3, "disagree": 0}, "mean_difference": 0.0267, "mean_absolute_difference_as_percent_of_the_mean_size": 7.4, "mean_absolute_difference_in_changes_between_members_as_percent_of_their_mean_size": 15.6}, "PBEsol against HSE06": {"on_each_member's_sign": {"agree": 3, "disagree": 0}, "on_each_pair's_order": {"agree": 3, "disagree": 0}, "mean_difference": -0.197, "mean_absolute_difference_as_percent_of_the_mean_size": 10.4, "mean_absolute_difference_in_changes_between_members_as_percent_of_their_mean_size": 12.8}}}, {"quantity": "the shift of the electron barrier at the nearer interface, in eV", "methods_and_checks": ["Plane-wave PAW DFT, with waves that fade out about a cutoff of 510 eV and end at 561, a shifted 2×2×1 k-mesh and 0.2 eV of Gaussian smearing, extrapolated to none. The meta-GGA r²SCAN relaxed all the atoms, and so did the screened hybrid HSE06 for a defect that was put over 3.5 Å into the oxide. The other values, with the meta-GGA LAK's and the GGA PBEsol's, are single points on r²SCAN's structures. Each functional's last run had a search for lower electronic states, and a free spin unless a note says otherwise. A hybrid gives the oxide the widest gap of these, and is the least suited to the metal. Against 10 measured barriers for electrons, in stacks with stoichiometric interfaces, HSE06 was 1.34 eV off on average (42% of their size), mostly too low. That failed our check, as it did no better between like cases than predicting no change. Against 8 measured barriers for electrons, in stacks with oxidised interfaces, HSE06 was 0.80 eV off on average (25% of their size), mostly too low. That failed our check, as it did no better between like cases than predicting no change. A defect's shift of the barrier had the measured sign in 9 of 9 cases in HSE06, as a median over sites, though 7 of those medians were under 0.1 eV. No formation energy or size of a shift was checked. The cell is neutral, so any charge on the defect comes from the electrodes, whose Fermi level sets it. Every value is for this cell's 9.4 × 10¹³ defects per cm², with no correction to a lone defect. Inside the oxide that density favours smaller charges, lowers a positive defect's levels and raises a negative one's. No value has vibrations or temperature. The site lies 2.8 Å from the electrode's outer plane at interface 1, where Hf85 had six O."], "members": [{"member": "Al", "note": "The barrier's shift is this form's, and not the defect's in general. In r²SCAN another form is 0.01 eV higher, and at this cell's density shifts it by −0.07 eV instead of +0.10.", "HSE06": 0.12, "LAK": 0.1, "r²SCAN": 0.1, "PBEsol": 0.07}, {"member": "La", "note": "The barrier's shift is this form's, and not the defect's in general. In r²SCAN another form, in which no atom has left its site, is 0.08 eV higher, and at this cell's density shifts it by +0.37 eV instead of +0.26.", "HSE06": 0.3, "LAK": 0.27, "r²SCAN": 0.26, "PBEsol": 0.24}, {"member": "Si", "note": "In r²SCAN O247 has left its site, 2.0 Å from the electrode's outer plane at interface 1, for a place 1.8 Å away and 1.9 Å from the electrode's outer plane at interface 1. So the values are of the defect together with that rearrangement. In r²SCAN the bonding also changed over 5 Å from the defect (W1–O238), which is particular to this model, and the bands' shifts include that dipole. The barrier's shift is this form's, and not the defect's in general. In r²SCAN another form, in which no atom has left its site, is 0.44 eV higher, and at this cell's density shifts it by −0.11 eV instead of +0.28.", "HSE06": 0.33, "LAK": 0.3, "r²SCAN": 0.28, "PBEsol": 0.23}], "agreement": {"margin": 0.02, "all methods": {"on_each_member's_sign": {"agree": 3, "disagree": 0}, "on_each_pair's_order": {"agree": 2, "disagree": 0, "too_close_to_tell": 1}}, "LAK against HSE06": {"on_each_member's_sign": {"agree": 3, "disagree": 0}, "on_each_pair's_order": {"agree": 3, "disagree": 0}, "mean_difference": -0.0267, "mean_absolute_difference_as_percent_of_the_mean_size": 10.7, "mean_absolute_difference_in_changes_between_members_as_percent_of_their_mean_size": 4.8}, "r²SCAN against HSE06": {"on_each_member's_sign": {"agree": 3, "disagree": 0}, "on_each_pair's_order": {"agree": 2, "disagree": 0, "too_close_to_tell": 1}, "mean_difference": -0.0367, "mean_absolute_difference_as_percent_of_the_mean_size": 14.7, "mean_absolute_difference_in_changes_between_members_as_percent_of_their_mean_size": 14.3}, "PBEsol against HSE06": {"on_each_member's_sign": {"agree": 3, "disagree": 0}, "on_each_pair's_order": {"agree": 2, "disagree": 0, "too_close_to_tell": 1}, "mean_difference": -0.07, "mean_absolute_difference_as_percent_of_the_mean_size": 28.0, "mean_absolute_difference_in_changes_between_members_as_percent_of_their_mean_size": 23.8}}}]}